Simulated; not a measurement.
{"formula": "Zr12InAl3", "space_group": "P4/mmm", "property": "relaxed structure and formation energy", "method": {"name": "r²SCAN", "program": "dft", "known_error": "On alloys and other crystals with few anions or none in our tests, it missed measured formation enthalpies by 0.05 eV per atom and volumes by 1.5% on average. Its competing phases and elements may have used any of our builds. Put on one zero, their energies agreed within 0.13 meV per atom in nine of ten, but about one magnetic run in fifty ended in another state."}, "notes": ["A learned potential took the relaxation's first steps, and DFT finished it. No distortion of lower symmetry was looked for, except any that an order of spins or orbitals brings, so the crystal may be unstable against one.", "The hull is built from a list of measured and predicted phases of these elements, in the same method. Most of those were relaxed by a learned potential and then loosely by DFT, which in a few left the potential's cell as it was.", "In our tests the cohesive energies of 22 transition metals missed by 0.4 eV per atom on average, and a compound carries its elements' errors in proportion.", "The states at the Fermi level are averaged over about 0.1 eV.", "A label such as Zr1 counts that element's sites, in the structure's order.", "The formation energy is relative to ω-Zr (lower in r²SCAN than its usual form), tetragonal In and fcc Al.", "Our list of phases has no other structure of this formula, so none was compared."], "structure": {"cell": {"a": 4.401, "c": 17.59}, "sites": [["Zr", "1a", 0, 0, 0], ["Zr", "1b", 0, 0, 0.5], ["Zr", "2g", 0, 0, 0.2525], ["Zr", "4i", 0, 0.5, 0.1296], ["Zr", "4i", 0, 0.5, 0.3762], ["In", "1c", 0.5, 0.5, 0], ["Al", "1d", 0.5, 0.5, 0.5], ["Al", "2h", 0.5, 0.5, 0.2521]], "relaxed_in": "r²SCAN", "before_relaxation": {"source": "a calculated one from the Alexandria database", "space_group": "P4/mmm", "cell": {"a": 4.409, "c": 17.601}, "sites": [["Zr", "1a", 0, 0, 0], ["Zr", "1b", 0, 0, 0.5], ["Zr", "2g", 0, 0, 0.2526], ["Zr", "4i", 0, 0.5, 0.1298], ["Zr", "4i", 0, 0.5, 0.3763], ["In", "1c", 0.5, 0.5, 0], ["Al", "1d", 0.5, 0.5, 0.5], ["Al", "2h", 0.5, 0.5, 0.2522]]}}, "values": {"formation_energy_eV_per_atom": -0.306, "energy_above_hull_meV_per_atom": 1, "cohesive_energy_eV_per_atom": 5.4, "band_gap_eV": 0.0, "states_at_fermi_level_per_eV_per_atom": 0.69, "unenhanced_sommerfeld_coefficient_mJ_per_K2_per_mol_of_atoms": 1.62, "density_g_per_cm3": 6.29, "volume_Å3_per_atom": 21.29, "magnetic_order": "none", "dimensions_of_bonding": 3, "is_polar": false, "nearest_neighbours_Å": {"Zr–Al": 3.08, "Zr–Zr": 3.08, "Zr–In": 3.11}, "neighbours": {"Zr1": "4 In at 3.11 Å and 8 Zr at 3.17 Å [cuboctahedron]", "Zr2, Zr3 and Zr5": "8 Zr at 3.08 to 3.11 Å and 4 Al at 3.10 to 3.11 Å [cuboctahedron]", "Zr4": "2 Al at 3.08 Å, 8 Zr (2 at 3.08, 4 at 3.11 and 2 at 3.17 Å) and 2 In at 3.17 Å [cuboctahedron]", "In": "12 Zr (4 at 3.11 and 8 at 3.17 Å) [cuboctahedron]", "Al1 and Al2": "12 Zr at 3.08 to 3.11 Å [cuboctahedron]"}, "lowest_mixture_of_other_formulas": [{"formula": "Zr3Al", "space_group": "Pm-3m", "share_of_atoms": 0.5, "formation_energy_eV_per_atom": -0.309, "structure_is_from": "the Materials Project"}, {"formula": "Zr6InAl", "space_group": "P4/mmm", "share_of_atoms": 0.5, "formation_energy_eV_per_atom": -0.304, "structure_is_from": "Alexandria"}], "energy_above_that_mixture_meV_per_atom": 1}, "notes_on_the_results": {"notes": ["The relaxed crystal is itself among the listed phases, one from Alexandria.", "No lower state came from starting with parallel or opposed spins."]}, "run_times": {"relaxation_and_ground_state": ["The learned potential PET-MAD, first guess at the structure, which DFT may not use (16 atoms): 15 s on 4 vCPUs (AMD EPYC).", "r²SCAN single point, 13 runs (16 atoms): from 15 s (98 k-points, light settings) to 45 s (98 k-points, spin-polarised, light settings) on 4 vCPUs (AMD EPYC), summing to 6.1 min.", "r²SCAN single point, 2 runs (16 atoms): 14 s (676 k-points) and 17 s (98 k-points, spin-polarised, light settings) on 16 vCPUs (AMD EPYC).", "r²SCAN relaxation (16 atoms, 144 k-points, 4 steps): 12 s on 16 vCPUs (AMD EPYC).", "r²SCAN single point with band energies (16 atoms, 243 k-points, bands at 100 k-points): 19 s on 16 vCPUs (AMD EPYC).", "Together these used 42 vCPU-minutes."]}}